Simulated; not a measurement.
{"formula": "CaPdF5", "space_group": "C2/c", "property": "band gap and magnetic moments under pressure", "method": {"name": "r²SCAN, from cells of slightly less and more volume with the shape and atoms relaxed, at 0 K", "program": "dft", "known_error": "In our tests of r²SCAN on nine mostly stiff crystals without moments, the gap's dE/d ln V was on average 1.0 eV from the measured one and its dE/dP 7 meV per GPa, though a soft crystal's error per GPa can be many times that, and those tests say nothing of a magnet's slopes."}, "notes": ["The remaining notes are on the crystal's structure and ground state.", "r²SCAN can choose the wrong magnetic order, or give one to a crystal that really has none."], "caution": "Some of these results are doubtful; see the notes after them.", "values": {"gap_slope_with_pressure_meV_per_GPa": -22.4, "gap_slope_with_log_volume_eV": 1.69, "least_direct_gap_slope_with_log_volume_eV": 1.13, "log_moment_slope_with_log_volume": 0.45, "hydrostatic_bulk_modulus_GPa": 75.5}, "structure": {"cell": {"a": 9.207, "b": 6.43, "c": 8.121, "beta": 116.32}, "sites": [["Ca", "4e", 0, 0.4574, 0.25], ["Pd", "4a", 0, 0, 0], ["F", "4e", 0, 0.0972, 0.25], ["F", "8f", 0.0082, 0.3055, 0.972], ["F", "8f", 0.2338, 0.0145, 0.6202]], "relaxed_in": "r²SCAN", "starting_structure": "a guess, made by putting other elements into another crystal's structure, and relaxing or resizing it with learned potentials"}, "ground_state": {"method": "r²SCAN", "program": "dft", "energy_above_hull_meV_per_atom": 23, "band_gap_eV": 1.03, "magnetic_order": "antiferromagnetic"}, "notes_on_the_results": {"notes": ["With 2% less and more volume (steps of 0.02 in ln V), and the shape and atoms relaxed, in the same magnetic order, the pressure changes by +1.57 and −1.45 GPa, which is a bulk modulus of 75.5 GPa. Each 1% of volume changes a by 0.28%, b by 0.35% and c by 0.36%, and the angles too.", "The r²SCAN gap changes by −33 meV when squeezed and by +35 meV when stretched, so dE/d ln V is 1.69 eV and dE/dP is −22.4 meV per GPa.", "The least direct gap changes by −23 meV when squeezed and by +23 meV when stretched, so its dE/d ln V is 1.13 eV and its dE/dP is −15.0 meV per GPa.", "The integral of the spin density's size, which is 0.11 μB per atom, changes by −0.88% when squeezed and by +0.91% when stretched, so d ln m/d ln V is 0.45.", "Its elastic constants didn't settle whether the structure is mechanically stable, and these results are for it with its symmetry kept.", "The remaining notes are on the crystal's structure and ground state.", "Without a U, the gap in r²SCAN of a compound with moments on an open d shell can be several times too narrow."]}, "run_times": {"this_property": ["r²SCAN relaxation in a fixed cell, 7 runs (14 atoms, 189 k-points, spin-polarised): from 34 s (3 steps) to 85 s (5 steps) on 16 vCPUs (AMD EPYC), summing to 5.8 min.", "r²SCAN single point with band energies, 3 runs (14 atoms, 189 k-points, spin-polarised): from 29 s (bands at 100 k-points) to 36 s (bands at 82 k-points) on 16 vCPUs (AMD EPYC), summing to 99 s.", "Together these used 2.0 vCPU-hours."]}}